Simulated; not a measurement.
{"material": "amorphous Zr₇₅Ba₂₅ oxide", "nominal_atomic_percent": {"Ba": 9.09, "O": 63.64, "Zr": 27.27}, "how_its_cells_were_made": "The learned potential PET-MAD-S 1.6 cooled 6 melts of about 99 atoms (starting temperature 3700 to 4500 K) at 82 to 98 K/ps, with its pressure corrected to DFT's, to 45% of their starting temperature, and then to 300 K in a few ps. VASP, in r²SCAN+rVV10 without spin, then relaxed each glass's atoms and volume at 0 K. Springs kept the hot anions from pairing. So fast a quench leaves more disorder than a real glass has, and the composition may really crystallise or unmix.", "cell": "Number 4 of 6. One cell's values scatter about the glass's.", "atoms_in_the_cell": {"Ba": 9, "O": 63, "Zr": 27}, "structure": {"method": "A learned potential's quench, last relaxed in r²SCAN+rVV10 by our DFT code.", "cubic_cell_side_angstrom": 11.379, "positions_angstrom": {"Ba": [[0.7, 7.26, 2.61], [8.66, 0.98, 9.95], [9.18, 1.23, 2.55], [8.46, 5.36, 0.6], [11.33, 2.03, 6.25], [1.55, 0.53, 10.92], [3.72, 1.02, 5.53], [5.44, 2.32, 2.43], [10.36, 8.56, 9.07]], "O": [[10.53, 10.22, 6.87], [0.75, 2.82, 9.41], [3.84, 4.74, 7.38], [11.09, 4.09, 0.72], [10.46, 3.19, 3.56], [5.35, 8.76, 0.69], [6.17, 1.35, 10.74], [7.32, 5.88, 5.06], [5.72, 7.99, 6.74], [6.49, 8.41, 4.28], [2.07, 4.93, 2.4], [0.36, 1.26, 1.94], [7.65, 8.46, 8.46], [1.32, 11.21, 5.23], [4.54, 10.04, 4.34], [1.24, 5.04, 7.84], [9.19, 0.85, 5.21], [7.49, 10.43, 5.93], [4.89, 4.75, 1.61], [8.24, 9.77, 3.04], [4.56, 3.57, 4.63], [4.03, 7.79, 2.96], [1.77, 2.98, 4.26], [2.46, 2.72, 1.08], [9.64, 7.78, 2.07], [5.43, 9.47, 9.51], [7.47, 10.17, 11.26], [3.64, 10.98, 0.66], [6.37, 1.03, 4.59], [3.16, 1.94, 7.93], [5.83, 11.06, 2.09], [3.24, 6.57, 0.53], [0.18, 6.65, 10.47], [3.15, 7.47, 8.63], [2.12, 4.95, 10.29], [4.02, 0.11, 9.66], [9.45, 4.31, 9.56], [2.82, 8.36, 6.0], [7.61, 3.4, 5.74], [3.06, 0.37, 3.08], [6.81, 0.44, 8.16], [10.56, 10.67, 3.49], [4.13, 3.28, 10.08], [9.41, 6.39, 7.5], [8.71, 7.91, 11.03], [0.61, 7.55, 7.23], [1.78, 9.55, 2.35], [6.19, 6.45, 10.99], [1.36, 5.84, 5.17], [11.3, 8.45, 4.88], [4.47, 10.4, 7.17], [1.64, 10.32, 8.04], [7.88, 3.55, 2.66], [9.78, 6.05, 3.99], [7.01, 6.63, 2.27], [8.93, 2.21, 7.69], [8.91, 8.05, 5.56], [6.96, 5.25, 7.64], [4.09, 6.05, 5.32], [2.18, 9.13, 10.44], [10.26, 10.59, 0.03], [10.12, 4.41, 6.09], [5.71, 2.56, 7.18]], "Zr": [[2.56, 3.66, 8.65], [10.75, 6.57, 5.89], [7.53, 7.06, 6.77], [8.22, 7.49, 3.57], [3.33, 4.34, 0.45], [0.75, 3.2, 2.33], [1.08, 9.46, 6.28], [5.58, 4.37, 6.19], [4.59, 8.03, 4.95], [6.31, 9.89, 7.59], [4.99, 1.73, 8.98], [3.79, 9.95, 2.33], [9.06, 9.41, 1.01], [5.43, 10.87, 11.24], [8.79, 4.27, 7.62], [9.58, 10.1, 5.16], [8.81, 4.25, 4.25], [5.16, 6.84, 1.43], [0.0, 4.54, 10.18], [2.82, 4.65, 4.22], [2.5, 6.4, 6.93], [6.81, 8.2, 10.42], [3.33, 9.65, 8.75], [1.12, 11.22, 3.2], [2.14, 7.16, 10.37], [6.49, 10.47, 3.92], [7.53, 1.36, 6.33]]}}, "density": {"method": "The volume that VASP's r²SCAN+rVV10 gave after the learned potential's quench.", "known_error": "It was 4% from the measured density (root mean square) in 45 oxide glasses and dense films.", "g_per_cm3": 5.3}, "thermal_conductivity": {"method": "Calculated by the harmonic theory of Allen and Feldman, in r²SCAN+rVV10 without spin, by our plane-wave PAW DFT code. That relaxed the cell's atoms again at its volume, to 0.003 eV/Å, and found its force constants by perturbation theory, at 500 eV and Γ. They were interpolated to 4×4×4 wavevectors, with the long-ranged forces of the Born charges. A mode's diffusivity sums its couplings to the others by the heat flux, and we gave that sum's delta function a Gaussian's standard deviation of 1 meV, which is four spacings of the lower half of the modes. The modes have Bose–Einstein statistics, and the structure is frozen at every temperature. Anharmonicity, the long free paths of sound waves, any electrons' heat and a film's interfaces are left out.", "known_error": "It usually reads low, and it failed its check on films. For about 55 bulk oxide glasses at room temperature, it gave a median 0.8 of the measured value, and 0.65 to 1.1 for eight in ten. About a quarter of those were measured as diffusivities, which we multiplied by our own heat capacities. For 19 oxide and nitride films the median was 0.8 too, but that range was 0.5 to 1.6, and it predicted the changes between one laboratory's films no better than assuming none. In–Zn and In–Ga–Zn oxides read 0.45 to 0.75, and no oxide of Hf or Zr could be checked. Other temperatures are nearly unchecked, and the cold values can be much lower still, as Si₃N₄'s was at 100 K.", "cautions": ["Some of these results are doubtful; see the notes after them."], "at_300_k_w_per_m_k": 0.732, "along_x_y_and_z_at_300_k_w_per_m_k": [0.732, 0.72, 0.745], "by_temperature_w_per_m_k": {"100 K": 0.38, "150 K": 0.517, "200 K": 0.616, "250 K": 0.685, "300 K": 0.732, "400 K": 0.79, "500 K": 0.821, "600 K": 0.839}, "notes_on_the_results": {"cautions": ["In this cell, some interpolated modes away from Γ are imaginary, and are left out."]}}, "dielectric_response": {"method": "Perturbation theory in r²SCAN+rVV10 by our DFT code, on a shifted 2×2×2 mesh, with the ions' part from the harmonic modes at Γ. One soft mode can dominate that part in a cell.", "known_error": "These weren't themselves checked against measurements. In 356 oxide cells both constants were a median 2% above those of a method in VASP, whose static constant erred by about 25% against measured oxides. That one was 1.6 to 1.8 times too high for five of nine films with much La or Zr, and only 0.4 to 0.6 of the four highest measured constants, those of Nb₂O₅, SrTa₂O₆, LaLuO₃ and a bismuth borate.", "electronic_dielectric_constant": 4.1, "static_dielectric_constant": 22.7, "mean_born_charges_e": {"Ba": 2.83, "O": -2.47, "Zr": 4.82}}, "run_times": ["r²SCAN+rVV10 relaxation, perturbation theory with a field and Allen–Feldman sums in our DFT code (99 atoms): 780 s on 16 vCPUs (AMD EPYC)."]}